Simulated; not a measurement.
{"formula": "Na2Zn(OH)4", "space_group": "P2_1/c", "property": "surface energy and band edges", "of": {"face": "(0 0 1)", "termination": "H (out of OH), with O at 0.09 Å, H at 0.20 Å, Na at 0.48 Å, O (out of OH) at 0.88 Å and Zn at 1.53 Å beneath it as cut"}, "method": {"name": "r²SCAN on a slab, with HSE06 for the band edges that are marked so", "program": "dft", "known_error": "In our tests on ten faces, ionisation energies were on average 0.4 eV off in HSE06 and 0.8 in r²SCAN, and up to 1.1 and 1.7 too low (MgO), and seven faces' affinities 0.3 and 0.4 eV off on average, and up to 0.9 and 1.2; the surface energy is untested."}, "notes": ["The cut isn't flat, but goes round some atoms.", "The cut breaks 16.1 Na–O (2.27 to 2.67 Å) bonds per nm², besides 8.0 H···O (1.88 to 2.12 Å) hydrogen bonds, for the two new faces together.", "The slab is bare and stoichiometric. A learned potential (PET-OMat) chose its cut and starting positions, from which r²SCAN relaxed it, with its middle held. A reconstruction may have been missed.", "The remaining notes are on the crystal's structure and ground state.", "The gap in r²SCAN is typically 20 to 30% too narrow, by our tests."], "caution": "The crystal's structure or ground state is in some doubt; see the notes after the results.", "values": {"surface_energy_J_per_m2": 0.39, "ionisation_energy_eV": 5.4, "electron_affinity_eV": 1.45, "ionisation_energy_hse06_eV": 6.29, "electron_affinity_hse06_eV": 1.09, "gap_at_face_eV": 3.95, "tensile_surface_stress_averaged_over_directions_N_per_m": 0.1, "outer_atoms_move_out_from_slab_middle_A": {"H": 0.09}}, "structure": {"cell": {"a": 7.775, "b": 6.411, "c": 10.917, "beta": 129.75}, "sites": [["Na", "4e", 0.0084, 0.0607, 0.2825], ["Na", "4e", 0.4852, 0.75, 0.9932], ["Zn", "4e", 0.1845, 0.246, 0.6319], ["O", "4e", 0.1291, 0.7338, 0.9456], ["O", "4e", 0.182, 0.174, 0.9603], ["O", "4e", 0.3283, 0.0228, 0.2895], ["O", "4e", 0.3259, -0.0076, 0.7593], ["H", "4e", 0.2092, 0.6724, 0.0503], ["H", "4e", 0.1827, 0.0233, 0.973], ["H", "4e", 0.2673, 0.602, 0.7253], ["H", "4e", 0.4526, 0.5283, 0.2628]], "relaxed_in": "r²SCAN", "starting_structure": "a measured one from the Crystallography Open Database", "slab": {"atoms": 132, "thickness_A": 25.2, "surface_cell": {"a": 6.41, "b": 7.77, "gamma": 90.0}}}, "ground_state": {"method": "r²SCAN", "program": "dft", "energy_above_hull_meV_per_atom": 0, "magnetic_order": "none"}, "notes_on_the_results": {"notes": ["The remaining notes are on the crystal's structure and ground state.", "Its volume ends 5% smaller than in the measured structure from which it began, which is beyond the usual error."]}, "run_times": {"this_property": ["The learned potential PET-OMat, first guess at the structure, which DFT may not use (44 atoms): 12 s on 4 vCPUs (Intel Xeon).", "The learned potential PET-OMat, screening and relaxations of candidate slabs, 5 runs: from 3.1 min (at most 128 atoms, 1 face) to 19 min (at most 200 atoms, 8 faces) on 16 vCPUs, summing to 36 min.", "r²SCAN relaxation in a fixed cell, 8 runs (cell with vacuum): from 31 s (88 atoms, 6 k-points, 6 steps) to 87 s (132 atoms, 9 k-points, 5 steps) on 16 vCPUs (Intel Xeon), summing to 6.6 min.", "r²SCAN single point, 15 runs: from 11 s (44 atoms, 36 k-points) to 73 s (132 atoms, 12 k-points, cell with vacuum) on 16 vCPUs, summing to 7.0 min.", "r²SCAN single point with band energies, 4 runs (132 atoms, cell with vacuum): from 79 s (9 k-points, bands at 20 k-points) to 1.8 min (12 k-points, bands at 16 k-points) on 16 vCPUs (Intel Xeon), summing to 6.2 min.", "r²SCAN single point with band energies, 2 runs (44 atoms, bands at 1 k-point): 19 s (18 k-points) and 21 s (16 k-points) on 4 vCPUs (Intel Xeon).", "HSE06 single point with band energies (44 atoms, 18 k-points, bands at 2 k-points): 36 s on 16 vCPUs (Intel Xeon).", "HSE06 single point, 4 runs (88 atoms, 4 k-points, cell with vacuum): 74 s to 2.4 min each on 16 vCPUs (Intel Xeon), summing to 6.4 min.", "Together these used 17 vCPU-hours.", "These runs were for 4 cuts of its faces together."]}}